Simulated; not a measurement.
{"formula": "CrNpCl6", "space_group": "C2/m", "property": "Mössbauer parameters", "of": {"nucleus": "237Np"}, "method": {"name": "r²SCAN+rVV10", "program": "dft", "known_error": "In our tests its isomer shifts missed 6 measured ones by 6 mm/s on average, of a range of 92."}, "notes": ["The parameters are for atoms at rest. They are calculated with harder PAW data than usual. Velocities are for the γ ray of 59.54 keV. They are calculated without the U, on the structure and in the magnetic order that r²SCAN+U+rVV10 gave. The coupling is eQVzz, for the ground level's tabulated quadrupole moment Q of +3886 mb (Stone, IAEA, INDC(NDS)-0833, 2021).", "The isomer shift is against NpAl₂, from the density at the nucleus by a straight line that is fitted to the measured shifts of 6 sites. So few sites, of which only one is in a metal, make the known error itself unsure. The one of Np(VI) was missed by 16 mm/s when it was left out of the fit. We haven't compared this nucleus's calculated couplings with measured ones.", "Spin–orbit coupling is left out, which can move the gradients at and beside Np. In our tests it moved some heavy elements' by next to nothing, and Bi's in Bi₂Se₃ by over half.", "The gradients are those of the magnetic state, whose order, uneven filling of the orbitals or slight distortion can give a site a gradient or an asymmetry that the structure's symmetry forbids.", "The remaining notes are on the crystal's structure and ground state.", "A partly filled 5f shell has several states in r²SCAN, and a calculation can end in one that is up to 0.1 eV per atom above the lowest, with another gap and another ranking of the magnetic orders.", "The ground state's moments on neptunium are the spins alone, without the orbital moments that spin–orbit coupling brings. The real moments on neptunium, and their order, may be quite different, or they may vanish.", "r²SCAN puts the filled 5f levels of neptunium too high and the empty ones too low, so the real gap may be much wider than r²SCAN's, as it was by 1.5 to 2 eV in our tests of three dioxides.", "With spin–orbit coupling a gap in r²SCAN+U+rVV10 is usually too narrow, so it needn't be nearer the real one than the gap without.", "r²SCAN+U+rVV10 can choose the wrong magnetic order, or give one to a crystal that really has none."], "caution": "The crystal's structure or ground state is in some doubt; see the notes after the results.", "values": {"sites": {"Np": {"isomer_shift_mm_per_s": 25, "quadrupole_coupling_mm_per_s": null}}}, "structure": {"cell": {"a": 6.411, "b": 10.584, "c": 6.275, "beta": 105.71}, "sites": [["Cr", "2a", 0, 0, 0], ["Np", "2d", 0, 0.5, 0.5], ["Cl", "4i", 0.2513, 0, 0.7802], ["Cl", "8j", 0.2058, 0.1584, 0.231]], "relaxed_in": "r²SCAN+U+rVV10 (U = 1 eV on Cr)", "starting_structure": "a calculated one from the Alexandria database"}, "ground_state": {"method": "r²SCAN+U+rVV10", "program": "dft", "energy_above_hull_meV_per_atom": 107, "magnetic_order": "ferromagnetic", "kind_of_order_is_decided_in_this_method": false}, "notes_on_the_results": {"notes": ["At Np the calculation gives a quadrupole coupling eQVzz of −56.32 mm/s, from Vzz = −28.8 at 79° to its shortest bond (to Cl) and η = 0.72, with Vzz in 10²¹ V/m².", "No quadrupole coupling is given as a value, since the f shell may be partly filled, and this calculation can't be relied on for which of its orbitals are filled.", "No hyperfine field is given, since at Np it usually comes mostly from the 5f electrons' orbital moment, which needs spin–orbit coupling.", "The remaining notes are on the crystal's structure and ground state.", "The magnetic order is undecided, since the lowest states are too close to rank with confidence.", "The electrons with a U may settle in several states, and this is the lowest that a search found in this cell."]}, "run_times": {"this_property": ["r²SCAN+rVV10 single point (8 atoms, 45 k-points, spin-polarised): 22 s on 4 vCPUs (AMD EPYC).", "r²SCAN+rVV10 single point (8 atoms, 192 k-points, spin-polarised): 33 s on 16 vCPUs (Intel Xeon).", "r²SCAN+rVV10 single point with electric field gradients (8 atoms, 192 k-points, spin-polarised, 800 eV cutoff): 49 s on 16 vCPUs (AMD EPYC).", "Together these used 23 vCPU-minutes."]}}